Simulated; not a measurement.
{"formula": "SrWON2", "space_group": "P1", "property": "relaxed structure and formation energy", "method": {"name": "r²SCAN", "program": "our DFT code", "known_error": "On compounds other than oxides and halides in our tests, it missed measured formation enthalpies by 0.06 eV per atom and volumes by 1.6% on average. Its competing phases and elements may have used any of our builds. Put on one zero, their energies agreed within 0.13 meV per atom in nine of ten, but about one magnetic run in fifty ended in another state."}, "notes": ["A learned potential took the relaxation's first steps, and DFT finished it. No distortion of lower symmetry was looked for, except any that an order of spins or orbitals brings, so the crystal may be unstable against one.", "The values with spin–orbit coupling rest on a further run, with no atom moved. All the others leave it out. In our tests on six compounds, our DFT code and VASP differed by 0.01 eV per atom on average in the coupling's effect on the formation energy.", "The hull is built from a list of measured and predicted phases of these elements, in the same method. Most of those were relaxed by a learned potential and then loosely by DFT, which in a few left the potential's cell as it was.", "In our tests the cohesive energies of 22 transition metals missed by 0.4 eV per atom on average, and a compound carries its elements' errors in proportion.", "A label such as Sr1 counts that element's sites, in the structure's order.", "The formation energy is relative to fcc Sr (ferromagnetic in r²SCAN, unlike the real metal; the moments lower that metal by about 8 meV per Sr atom), bcc W, O₂ molecules and N₂ molecules."], "caution": "Some of these results are doubtful; see the notes after them.", "structure": {"cell": {"a": 5.653, "b": 8.043, "c": 16.997, "alpha": 90.16, "beta": 90.39, "gamma": 89.94}, "sites": [["Sr", "1a", 0, 0, 0], ["Sr", "1a", -0.0006, 0.5005, 0.998], ["Sr", "1a", 0.0011, 0.9969, 0.6642], ["Sr", "1a", 0.472, 0.4993, 0.1652], ["Sr", "1a", 0.4786, 0.0044, 0.1673], ["Sr", "1a", 0.4926, 0.9925, 0.503], ["Sr", "1a", 0.4946, 0.4958, 0.5061], ["Sr", "1a", 0.5032, 0.0042, 0.8365], ["Sr", "1a", 0.5094, 0.496, 0.8329], ["Sr", "1a", 0.9833, 0.4971, 0.3327], ["Sr", "1a", 0.9868, 0.0009, 0.33], ["Sr", "1a", 0.999, 0.4942, 0.6666], ["W", "1a", 0.0044, 0.7521, 0.4947], ["W", "1a", 0.0121, 0.7604, 0.8378], ["W", "1a", 0.023, 0.2443, 0.8325], ["W", "1a", 0.481, 0.7579, 0.3272], ["W", "1a", 0.4842, 0.2574, 0.3367], ["W", "1a", 0.484, 0.7565, 0.674], ["W", "1a", 0.5055, 0.2601, 0.9941], ["W", "1a", 0.5161, 0.758, 0.9988], ["W", "1a", 0.5246, 0.2437, 0.6667], ["W", "1a", 0.9646, 0.7602, 0.1676], ["W", "1a", 0.9924, 0.2412, 0.4936], ["W", "1a", 0.983, 0.2461, 0.1566], ["O", "1a", -0.0017, 0.4758, 0.1867], ["O", "1a", 0.0105, 0.4778, 0.5175], ["O", "1a", 0.2293, 0.7445, 0.588], ["O", "1a", 0.227, 0.7159, 0.0906], ["O", "1a", 0.2405, 0.2041, 0.584], ["O", "1a", 0.2445, 0.212, 0.2553], ["O", "1a", 0.4582, 0.4781, 0.6585], ["O", "1a", 0.7226, 0.7258, 0.5869], ["O", "1a", 0.7355, 0.2181, 0.2583], ["O", "1a", 0.7443, 0.699, 0.4262], ["O", "1a", 0.7396, 0.7072, 0.7462], ["O", "1a", 0.9752, 0.4838, 0.8399], ["N", "1a", 0.2225, 0.2411, 0.7496], ["N", "1a", 0.2224, 0.7468, 0.9185], ["N", "1a", 0.2215, 0.2466, 0.0873], ["N", "1a", 0.2325, 0.2258, 0.9169], ["N", "1a", 0.2366, 0.7245, 0.4227], ["N", "1a", 0.2472, 0.2407, 0.4208], ["N", "1a", 0.2461, 0.7246, 0.7511], ["N", "1a", 0.2493, 0.7502, 0.2529], ["N", "1a", 0.4756, 0.4852, 0.9962], ["N", "1a", 0.4838, 0.4801, 0.3322], ["N", "1a", 0.4819, 0.9821, 0.0112], ["N", "1a", 0.4991, 0.9802, 0.6749], ["N", "1a", 0.5051, 0.9795, 0.3488], ["N", "1a", 0.7209, 0.2499, 0.7519], ["N", "1a", 0.7242, 0.745, 0.9156], ["N", "1a", 0.726, 0.2516, 0.0911], ["N", "1a", 0.7362, 0.228, 0.9211], ["N", "1a", 0.7366, 0.7163, 0.0863], ["N", "1a", 0.741, 0.2319, 0.5863], ["N", "1a", 0.755, 0.2521, 0.4198], ["N", "1a", 0.7522, 0.7386, 0.255], ["N", "1a", 0.9743, 0.9787, 0.4971], ["N", "1a", 0.9772, 0.9843, 0.8251], ["N", "1a", 0.9776, 0.986, 0.1638]], "relaxed_in": "r²SCAN", "before_relaxation": {"source": "a calculated one from the Open Quantum Materials Database", "space_group": "P1", "cell": {"a": 5.663, "b": 8.039, "c": 17.043, "alpha": 90, "beta": 90.28, "gamma": 90.03}, "sites": [["Sr", "1a", 0, 0, 0], ["Sr", "1a", 0.0002, 0.4995, 0.9976], ["Sr", "1a", 0.0011, 0.9962, 0.6636], ["Sr", "1a", 0.4752, 0.498, 0.1655], ["Sr", "1a", 0.4831, 0.0055, 0.1672], ["Sr", "1a", 0.4897, 0.9922, 0.5028], ["Sr", "1a", 0.4909, 0.4947, 0.5048], ["Sr", "1a", 0.502, 0.0033, 0.836], ["Sr", "1a", 0.5086, 0.4964, 0.8337], ["Sr", "1a", 0.9838, 0.4964, 0.3326], ["Sr", "1a", 0.9871, 0.002, 0.3297], ["Sr", "1a", 0.9987, 0.4936, 0.666], ["W", "1a", 0.0013, 0.7514, 0.4944], ["W", "1a", 0.0081, 0.7598, 0.8381], ["W", "1a", 0.0217, 0.243, 0.8321], ["W", "1a", 0.4815, 0.7581, 0.3272], ["W", "1a", 0.4824, 0.2575, 0.3368], ["W", "1a", 0.484, 0.7555, 0.6737], ["W", "1a", 0.5067, 0.2589, 0.9941], ["W", "1a", 0.5152, 0.7578, 0.9998], ["W", "1a", 0.5224, 0.244, 0.667], ["W", "1a", 0.9686, 0.759, 0.1674], ["W", "1a", 0.9864, 0.2403, 0.4945], ["W", "1a", 0.9867, 0.2471, 0.1565], ["O", "1a", 0.005, 0.4798, 0.1871], ["O", "1a", 0.015, 0.4817, 0.5174], ["O", "1a", 0.2318, 0.7518, 0.587], ["O", "1a", 0.2326, 0.7146, 0.0884], ["O", "1a", 0.2445, 0.2024, 0.582], ["O", "1a", 0.2455, 0.21, 0.2529], ["O", "1a", 0.4568, 0.4816, 0.6557], ["O", "1a", 0.727, 0.7283, 0.5848], ["O", "1a", 0.7394, 0.2186, 0.2565], ["O", "1a", 0.7423, 0.6975, 0.4242], ["O", "1a", 0.7443, 0.7035, 0.7449], ["O", "1a", 0.9796, 0.4866, 0.8413], ["N", "1a", 0.2229, 0.2435, 0.7473], ["N", "1a", 0.2229, 0.7523, 0.9186], ["N", "1a", 0.2261, 0.2502, 0.0854], ["N", "1a", 0.2361, 0.2227, 0.9158], ["N", "1a", 0.2362, 0.7262, 0.4212], ["N", "1a", 0.2468, 0.2431, 0.4193], ["N", "1a", 0.2491, 0.7248, 0.751], ["N", "1a", 0.2508, 0.7547, 0.2513], ["N", "1a", 0.4763, 0.4871, 0.9935], ["N", "1a", 0.4831, 0.484, 0.3298], ["N", "1a", 0.4855, 0.9851, 0.0128], ["N", "1a", 0.5044, 0.9831, 0.6756], ["N", "1a", 0.5084, 0.9827, 0.3494], ["N", "1a", 0.7223, 0.2564, 0.7518], ["N", "1a", 0.7237, 0.7477, 0.9144], ["N", "1a", 0.729, 0.2566, 0.0899], ["N", "1a", 0.7401, 0.2259, 0.9196], ["N", "1a", 0.7399, 0.7128, 0.085], ["N", "1a", 0.7447, 0.2339, 0.5854], ["N", "1a", 0.7536, 0.2565, 0.4185], ["N", "1a", 0.7538, 0.7421, 0.2539], ["N", "1a", 0.9703, 0.9815, 0.495], ["N", "1a", 0.9748, 0.9862, 0.822], ["N", "1a", 0.9797, 0.9875, 0.1607]]}}, "values": {"formation_energy_eV_per_atom": -1.591, "energy_above_hull_meV_per_atom": 13, "cohesive_energy_eV_per_atom": 6.03, "band_gap_eV": 0.63, "gap_is_direct": true, "least_direct_gap_eV": 0.63, "density_g_per_cm3": 8.14, "volume_Å3_per_atom": 12.88, "magnetic_order": "none", "formation_energy_with_spin_orbit_eV_per_atom": -1.579, "band_gap_with_spin_orbit_eV": 0.61, "least_direct_gap_with_spin_orbit_eV": 0.61, "dimensions_of_bonding": 3, "is_polar": true, "nearest_neighbours_Å": {"W–N": 1.79, "W–O": 1.92, "Sr–O": 2.49, "Sr–N": 2.62}, "neighbours": {"Sr1 and Sr8": "11 N at 2.65 to 3.10 Å and 1 O at 3.04 to 3.14 Å [SrN₁₁O cuboctahedron]", "Sr2": "3 O (1 at 2.66, 1 at 2.69 and 1 at 3.21 Å) and 9 N at 2.70 to 2.99 Å [SrO₃N₉ cuboctahedron]", "Sr3 and Sr6": "4 O at 2.55 to 3.10 Å and 8 N at 2.62 to 2.98 Å [SrO₄N₈ cuboctahedron]", "Sr4": "5 O at 2.56 to 3.13 Å and 7 N at 2.67 to 2.91 Å [SrO₅N₇ cuboctahedron]", "Sr5": "3 O (1 at 2.60, 1 at 2.72 and 1 at 3.01 Å) and 9 N at 2.66 to 3.09 Å [SrO₃N₉ cuboctahedron]", "Sr7": "7 O at 2.56 to 3.06 Å and 5 N at 2.74 to 2.96 Å [SrO₇N₅ cuboctahedron]", "Sr9": "4 O (2 at 2.61 to 2.64 and 2 at 2.98 to 3.02 Å) and 8 N at 2.69 to 3.04 Å [SrO₄N₈ cuboctahedron]", "Sr10": "5 O at 2.49 to 3.15 Å and 7 N at 2.69 to 2.95 Å [SrO₅N₇ cuboctahedron]", "Sr11": "3 O (1 at 2.56, 1 at 2.58 and 1 at 3.24 Å) and 9 N at 2.75 to 3.07 Å [SrO₃N₉ cuboctahedron]", "Sr12": "8 O at 2.54 to 3.06 Å and 4 N at 2.72 to 2.91 Å [SrO₈N₄ cuboctahedron]", "W1 and W6": "2 N at 1.80 to 1.90 Å and 4 O at 1.92 to 2.26 Å [WN₂O₄ octahedron, uneven bonds, angles 78 to 102°]", "W2": "4 N at 1.81 to 2.11 Å and 2 O at 2.22 and 2.23 Å [WN₄O₂ octahedron, uneven bonds, angles 76 to 103°]", "W3": "5 N (2 at 1.81 to 1.86 and 3 at 2.11 to 2.22 Å) and 1 O at 1.95 Å [WN₅O octahedron, uneven bonds, angles 82 to 102°]", "W4 and W8": "5 N at 1.81 to 2.24 Å and 1 O at 2.29 Å [WN₅O octahedron, uneven bonds, angles 76 to 103°]", "W5": "4 N at 1.79 to 2.25 Å and 2 O at 1.96 and 1.98 Å [WN₄O₂ octahedron, uneven bonds, angles 82 to 99°]", "W7": "6 N at 1.82 to 2.27 Å [WN₆ octahedron, uneven bonds, angles 79 to 103°]", "W9": "4 N (2 at 1.82 to 1.84 and 2 at 2.13 to 2.22 Å) and 2 O at 1.93 and 2.15 Å [WN₄O₂ octahedron, uneven bonds, angles 81 to 101°]", "W10": "4 N (1 at 1.82, 2 at 1.92 and 1 at 2.16 Å) and 2 O at 2.02 and 2.32 Å [WN₄O₂ octahedron, uneven bonds, angles 79 to 101°]", "W11": "4 N at 1.83 to 2.13 Å and 2 O at 1.95 and 2.09 Å [WN₄O₂ octahedron, uneven bonds, angles 82 to 98°]", "W12": "3 N (1 at 1.80, 1 at 1.83 and 1 at 2.10 Å) and 3 O (1 at 1.92 and 2 at 2.24 Å) [WN₃O₃ octahedron, uneven bonds, angles 80 to 101°]", "O1, O2, O9 and O12": "2 W (1 at 1.92 to 1.98 and 1 at 2.23 to 2.32 Å) and 4 Sr at 2.49 to 3.21 Å", "O3 and O8": "2 W at 2.02 to 2.25 Å (167 to 173° apart) and 4 Sr at 2.63 to 2.99 Å", "O4, O6, O7, O10 and O11": "2 W (1 at 1.92 to 2.02 and 1 at 2.22 to 2.29 Å) (153 to 162° apart) and 4 Sr (2 at 2.56 to 2.66 and 2 at 2.98 to 3.24 Å)", "O5": "2 W at 2.09 and 2.15 Å (162° apart) and 4 Sr (2 at 2.55 to 2.61 and 2 at 3.05 to 3.06 Å)", "N1, N2, N3, N5, N8, N9, N10, N11, N12, N13, N14, N15, N16, N17, N19, N20, N22, N23 and N24": "2 W (1 at 1.79 to 1.85 and 1 at 2.06 to 2.27 Å) (162 to 180° apart) and 4 Sr at 2.62 to 3.09 Å", "N4, N6, N7 and N21": "2 W at 1.86 to 2.04 Å (164 to 173° apart) and 4 Sr at 2.66 to 3.04 Å", "N18": "2 W at 1.92 and 1.96 Å (159° apart) and 4 Sr (2 at 2.67 to 2.74 and 2 at 3.07 to 3.10 Å)"}, "shortest_distances_of_other_pairs_Å": {"Sr–W": 3.31, "W–W": 3.82, "Sr–Sr": 3.89}, "lowest_mixture_of_other_formulas": [{"formula": "Sr2W2O3N3", "space_group": "R-3m", "share_of_atoms": 0.667, "formation_energy_eV_per_atom": -1.944, "structure_is_from": "our own calculations"}, {"formula": "Sr3W2N6", "space_group": "I4/mmm", "share_of_atoms": 0.244, "formation_energy_eV_per_atom": -1.064, "structure_is_by_analogy": true}, {"formula": "W2N3", "space_group": "Cm", "share_of_atoms": 0.056, "formation_energy_eV_per_atom": -0.562, "structure_is_from": "the Materials Project"}, {"formula": "N2", "space_group": "Pa-3", "share_of_atoms": 0.033, "formation_energy_eV_per_atom": -0.016, "structure_is_from": "the Materials Project"}], "energy_above_that_mixture_meV_per_atom": -4}, "notes_on_the_results": {"notes": ["With a gap as narrow as this crystal's, r²SCAN can put the wrong valley lowest, as it does in Ge.", "Through its 1 to 8 O and 4 to 11 N, each Sr shares faces with 6 Sr and 8 W, and corners with 12 Sr. Through its 0 to 4 O and 2 to 6 N, each W shares faces with 8 Sr, and corners with 6 W (W–N/O–W 153 to 180°).", "The crystal lies 13 meV per atom above another structure of this formula, one from OQMD in space group P1 too but with its atoms arranged differently. That structure has a formation energy of −1.605 eV per atom and 12.9 Å³ per atom, and is listed with 20 atoms in its primitive cell. On its own mesh of k-points, that structure's gap is 0.9 eV in r²SCAN (a full calculation, which looks between those k-points, may find it up to 1 eV narrower, or closed).", "No moments survive from a start with parallel spins.", "The band gap is direct, at the zone-boundary point k = (0, 0.5, 0). Here k is in the reciprocal axes of the conventional cell.", "At its size, the gap in r²SCAN is typically 20 to 40% too narrow, by our tests, and can be under half the real one."]}, "run_times": {"relaxation_and_ground_state": ["The learned potential PET-MAD, first guess at the structure, which DFT may not use (60 atoms): 33 s on 4 vCPUs (Intel Xeon).", "Our DFT code, r²SCAN single point, 4 runs (60 atoms): from 35 s (18 k-points) to 1.9 min (60 k-points) on 16 vCPUs, summing to 3.8 min.", "Our DFT code, r²SCAN relaxation (60 atoms, 24 k-points, 10 steps): 2.3 min on 16 vCPUs (Intel Xeon).", "Our DFT code, r²SCAN single point with band energies, 2 runs (60 atoms, 32 k-points): 38 s (bands at 33 k-points) and 73 s (bands at 103 k-points) on 16 vCPUs (AMD EPYC).", "Our DFT code, r²SCAN+SOC single point with band energies (60 atoms, 18 k-points, bands at 12 k-points): 4.5 min on 16 vCPUs (Intel Xeon).", "Together these used 3.4 vCPU-hours."]}}